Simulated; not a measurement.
{"formula": "Sr2CdGe2OS6", "space_group": "P-42_1m", "property": "an insulator's quasiparticle gap, with spin–orbit coupling", "method": {"name": "G₀W₀ with spin–orbit coupling, starting from the crystal as relaxed in r²SCAN", "program": "dft", "run_in": "G₀W₀ with spin–orbit coupling", "as_run": ["G₀W₀ from r²SCAN, by the DFT code, on the structure that r²SCAN relaxed in the DFT code, with the screening's full dependence on frequency and without phonons. Each band edge is then moved as spin–orbit coupling moves it in r²SCAN."], "by_quantity": ["band gap, least direct gap: G₀W₀ from r²SCAN, plus r²SCAN's shift by spin–orbit coupling"], "in_general": "One step of many-body perturbation theory corrects the band edges, usually r²SCAN's. With elements beyond Ni, each then moves as spin–orbit coupling moves it in r²SCAN. Excitons and phonons are left out. On 23 heavy-atom crystals it missed measured gaps by 0.2 eV on average and 0.9 at worst, mostly too wide. Beyond those, CsF's was 0.8 too narrow. Copper's filled d levels make gaps about 1 eV too narrow, probably partly because our basis is incomplete. The DFT code calculates the quasiparticle levels, and r²SCAN's with and without the coupling. Our own scripts extrapolate the first in plane waves and k-points, interpolate them onto the crystal's denser bands, and add the coupling's effect.", "caveats": ["No parameter was fitted to measurement, but r²SCAN is G₀W₀'s usual start here because it came nearest to measured gaps in tests, which may have included this crystal."]}, "notes": ["G₀W₀ from r²SCAN, by the DFT code, on the structure that r²SCAN relaxed in the DFT code, with the screening's full dependence on frequency and without phonons. Each band edge is then moved as spin–orbit coupling moves it in r²SCAN."], "structure": {"cell": {"a": 9.665, "c": 6.24}, "sites": [["Sr", "4e", 0.1558, 0.6558, 0.4875], ["Cd", "2a", 0, 0, 0], ["Ge", "4e", 0.3762, 0.8762, 0.0951], ["O", "2c", 0, 0.5, 0.788], ["S", "4e", 0.3664, 0.8664, 0.7507], ["S", "8f", 0.0623, 0.1848, 0.7345]], "relaxed_in": "r²SCAN", "starting_structure": "a measured one from the Crystallography Open Database"}, "values": {"band_gap_by_G₀W₀_plus_r²SCAN's_shift_by_spin–orbit_coupling_in_eV": 4.32, "least_direct_gap_by_G₀W₀_plus_r²SCAN's_shift_by_spin–orbit_coupling_in_eV": 4.37, "excess_of_the_least_direct_gap_over_the_band_gap_by_G₀W₀_plus_r²SCAN's_shift_by_spin–orbit_coupling_in_eV": 0.05}, "notes_on_the_results": {"notes": ["Band gap in G₀W₀, with spin–orbit coupling: 4.32 eV, indirect, from Z to Γ. The least direct gap is 4.37 eV, at Γ. Other k-points, in another valley or along a flat band, lie so near an edge in energy that whether the gap is direct is too close to tell. Taken at face value, the valence band is 0.01 eV lower at A than at Z. Without the coupling the band gap is 4.33 eV. The steps and the error that follow are of that gap.", "In r²SCAN, G₀W₀'s two edge states lie 2.90 eV apart. With bare exact exchange in place of r²SCAN's exchange and correlation they would lie 10.1 eV apart, so screening takes back 5.8 eV. The quasiparticles' weights Z are 0.78 at the top and 0.81 at the bottom.", "Convergence: 8 k-points, with the screening and the empty bands cut off at 100 eV, give an unconverged 4.33 eV. Extrapolating the mesh, from 4 and 8 points, changes that by +0.01 eV. Extrapolating the basis, by runs with harder PAW files and cutoffs of up to 260 eV on a coarser mesh, and by a remainder that is fitted to higher cutoffs in small cells, changes it by −0.02 eV. The numerical error is about ±0.06 eV, mostly from the basis."], "on_the_method": {"caveats": ["The numerical error is about ±0.06 eV, mostly from the basis."], "uncertainty_of_the_calculation": {"band gap": "0.06 eV"}}}, "run_times": {"this_calculation": ["G₀W₀@r²SCAN quasiparticle energies with their ground state, 3 runs (24 atoms): from 33 s (2 k-points, 1,434 bands, 100 eV screening cutoff) to 1.7 min (4 k-points, 1,434 bands, 100 eV screening cutoff) on 4 vCPUs (AMD EPYC), summing to 3.8 min.", "G₀W₀@r²SCAN quasiparticle energies with their ground state, 2 runs (24 atoms): 69 s (2 k-points, 2,916 bands, 165 eV screening cutoff) and 79 s (8 k-points, 1,434 bands, 100 eV screening cutoff) on 16 vCPUs (AMD EPYC).", "G₀W₀@r²SCAN quasiparticle energies with their ground state (24 atoms, 2 k-points, 5,660 bands, 260 eV screening cutoff): 3.1 min on 60 vCPUs (AMD EPYC).", "r²SCAN single point with band energies (24 atoms, 16 k-points, bands at 2 k-points): 11 s on 4 vCPUs (AMD EPYC).", "r²SCAN+SOC single point with band energies (24 atoms, 16 k-points, with a search for the band edges over many further k-points): 32 s on 16 vCPUs (AMD EPYC).", "Together these used 4.1 vCPU-hours."]}}